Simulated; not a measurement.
{"formula": "Pd8AlP2", "space_group": "C2/m", "property": "orbital make-up of the electronic states", "method": {"name": "r²SCAN, with Löwdin's projections of the states", "program": "our DFT code", "known_error": "In our tests on 61 crystals, our DFT code and VASP agreed within 0.05 eV on a centre and 1 point on a share nine times in ten, but another choice of orbitals often changes a share by 10 to 60% of itself, and typically moves a centre by 0.1 eV, or by 0.3 for an early metal's d and 0.7 for a metal's p."}, "notes": ["Our DFT code projects the states on free atoms' orbitals, made orthogonal by Löwdin's method, and our own script averages over energy, so counts and shares are approximate.", "A shell's centre is the mean energy of the middle 80% of its filled states, over all its element's atoms, and its marks are the means around their 10% and 90% points. Its count includes its share of the bonds, so a formally empty shell has one too.", "Energies are from the Fermi level, and states are counted down to −12 eV, or −17 for Al 3p and P 3p. A shell may have gaps between its marks, so its centre is a mean and needn't be a level. Weight in a distant band can pull a mark far out, and the centre too.", "Densities of states are of both spins, and are converged to about 5%, except beside narrow peaks and in dips. Those at the Fermi level are averaged over about 0.1 eV, so beside a steep edge they take in its tail.", "The rest of the states lies in shells that aren't named, such as most elements' outer s, or in no orbital, as between the atoms. Most metals' empty p shells aren't projected on, so their neighbours' counts and shares take in part of that weight."], "values": {"filled_shells": {"Pd 4d": {"electrons_per_atom": 9.2, "centre_eV": -3.29, "lower_mark_eV": -5.6, "upper_mark_eV": -1.4}, "Al 3p": {"electrons_per_atom": 2.1, "centre_eV": -3.66, "lower_mark_eV": -5.8, "upper_mark_eV": -0.8}, "P 3p": {"electrons_per_atom": 3.4, "centre_eV": -5.56, "lower_mark_eV": -7.3, "upper_mark_eV": -1.1}}, "states_at_the_fermi_level_per_eV_per_atom": 0.32, "mean_states_per_eV_per_atom_in_ranges_from_the_fermi_level": {"−1.5 to 0 eV": 0.6, "−0.3 to 0 eV": 0.3, "0 to 0.3 eV": 0.34, "0 to 1.5 eV": 0.33}, "shares_at_the_fermi_level_percent": {"Pd 4d": 51, "P 3p": 21, "Al 3p": 9, "the rest": 19}, "states_at_the_fermi_level_per_eV_per_atom_of_its_element": {"Pd 4d": 0.22, "Al 3p": 0.33, "P 3p": 0.37}}, "structure": {"cell": {"a": 7.284, "b": 10.615, "c": 4.337, "beta": 105.09}, "sites": [["Pd", "4g", 0, 0.241, 0], ["Pd", "4i", 0.3726, 0, 0.1815], ["Pd", "8j", 0.194, 0.1287, 0.5894], ["Al", "2a", 0, 0, 0], ["P", "4h", 0, 0.3227, 0.5]], "relaxed_in": "r²SCAN", "starting_structure": "a calculated one from the Alexandria database"}, "ground_state": {"method": "r²SCAN", "program": "our DFT code", "energy_above_hull_meV_per_atom": 50, "magnetic_order": "none"}, "notes_on_the_results": {"notes": ["Within 1.5 eV of the Fermi level the density of states, per eV and atom and averaged over about 0.1 eV, is highest (1.17) at the lower end of that range. Within 1.5 eV of the Fermi level it is lowest (0.28) at +0.65 eV."]}, "run_times": {"this_property": ["Our DFT code, r²SCAN single point with density of states (11 atoms, 324 k-points, 1,936-point k-mesh for the density of states): 42 s on 16 vCPUs (AMD EPYC)."]}}